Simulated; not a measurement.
{"formula": "Ti8ON3", "space_group": "C2/m", "property": "optical response and colour of a metal", "method": {"name": "r²SCAN", "program": "dft", "known_error": "In our tests on 21 metals, its reflectance near 633 nm missed the measured one by 4 percentage points in the median, but by 19 to 28 in copper, TiN and AuAl₂, and in an earlier test by 38 in VN."}, "notes": ["The spectrum is that of independent particles, without local fields or spin–orbit coupling. The free electrons' damping isn't calculated, but taken as 0.1 eV. The transitions between bands are smeared by 0.1 eV, and their lifetimes, which would smooth peaks and dips, are left out.", "A reflectance is a flat surface's at normal incidence, and the colour is that of its mirror reflection in daylight. They and ε are means over polarisations. The film is free-standing and has that mean ε, and the sunlight is AM1.5G. The sphere is far smaller than the wavelength, and a value for a range is a mean over photon energy.", "The lowest plasmon is taken as the first energy at which ε₁ rises through zero with an ε₂ under 2, or under 5 if that zero is sharp. The strongest peak of energy loss can lie far higher. Over 8 eV ε₁ often grazes zero, so the plasmon can be many eV wide, and another zero could have counted. Its energy hasn't been tested against measurement."], "structure": {"cell": {"a": 9.54, "b": 5.97, "c": 7.042, "beta": 132.74}, "sites": [["Ti", "4i", 0.2097, 0, 0.6662], ["Ti", "4i", 0.2956, 0, 0.3384], ["Ti", "8j", 0.042, 0.2536, 0.8311], ["O", "2a", 0, 0, 0], ["N", "2b", 0, 0.5, 0], ["N", "4f", 0.25, 0.25, 0.5]], "relaxed_in": "r²SCAN", "starting_structure": "a calculated one from the Alexandria database"}, "values": {"unscreened_plasma_energy_of_free_electrons_eV": 3.25, "least_unscreened_plasma_energy_over_polarisations_eV": 2.87, "polarisation_of_plasmon_and_onset": "in the direction in which the crystal conducts best", "lowest_plasmon_eV": 12.61, "interband_onset_eV": null, "reflectance_percent": {"450 nm": 46, "550 nm": 49, "633 nm": 51, "650 nm": 50}, "permittivity_at_633_nm": {"ε1": 4.2, "ε2": 20}, "interband_ε2": {"0.5 eV": 15, "0.75 eV": 27, "1 eV": 29, "1.25 eV": 23, "1.5 eV": 22, "2 eV": 20, "3 eV": 12, "5 eV": 7.9}, "colour_CIELAB": {"L*": 76, "a*": -1, "b*": 4, "C*": 4}, "sunlight_absorbed_by_an_opaque_piece_percent": 48, "daylight_through_a_10_nm_film_percent": 25, "width_of_hyperbolic_range_eV": 0.0, "absorption_of_a_small_sphere_in_water_um2_per_um3": {"400 to 700 nm": 15, "700 to 1350 nm": 5.2}, "mean_interband_ε2_from_800_to_2500_nm": 24}, "ground_state": {"method": "r²SCAN", "program": "dft", "energy_above_hull_meV_per_atom": 20, "magnetic_order": "none"}, "notes_on_the_results": {"notes": ["The DFT code found the electrons' ground state again for the spectrum, with its own PAW datasets, at the structure that an earlier build had relaxed. The spectrum's ε₁ includes, at each photon energy, the part from the empty bands above those that are summed, and from the atoms' cores where their datasets allow that.", "The free electrons' plasma energy is 3.25 eV (3.9 along a, 2.9 along b and 2.9 perpendicular to the ab plane). The plasmon is given for light polarised in the direction in which the crystal conducts best. That polarisation's ε₁ first rises through zero at 0.64 eV, but with an ε₂ of 35 that is too damped to count as a plasmon. The lowest zero that is sharp, or has little loss, is the plasmon at 12.61 eV.", "Up to 8 eV, the mean ε₂ of the transitions between bands has a local peak of 29 at 1.0 eV. For light polarised in the direction in which the crystal conducts best, the ε₂ of the transitions between bands is already over 1 at 0.3 eV, the lowest energy that is looked at, so no onset is given. A clear window, in which it stays under 1 just above the plasmon, is looked for only where the plasmon lies under 5 eV.", "The absorption of a small sphere of it in water has no strong, clear peak between 0.5 and 5 eV, but rises to 68 μm² per μm³ by 5 eV. The sphere's plasmon needs ε₁ near −3.5 and a small ε₂.", "From 6.84 eV to 8 eV, the highest that is looked at, ε₁ is negative for one polarisation and positive for another, and that is the widest of several such stretches. But to count as hyperbolic it has to be larger in size than ε₂ in both, and no such range is 0.05 eV wide. Within that stretch it comes nearest at 7.04 eV, where ε is −0.71 + 4.1i nearly perpendicular to the ab plane and 0.62 + 4.3i at 4° from a."]}, "run_times": {"this_property": ["r²SCAN single point with independent-particle optics (12 atoms, 420 k-points, 89 empty bands, k·p interpolation between the k-points): 40 s on 16 vCPUs (Intel Xeon)."]}}